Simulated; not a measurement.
{"what": "The passage of one In atom through graphene with a six-atom hole (one ring).", "series": ["Metals through graphene with a six-atom hole (one ring) (the metal changes)", "In through openings in graphene (the opening changes)", "In through sheets with a six-atom hole (one ring) (the sheet changes)"], "method": "Plane-wave PAW DFT in our DFT code, with a smooth cutoff about 390 eV, Gaussian smearing of 0.05 eV, a dipole correction and a search for lower electronic states at each minimum and top. Structures, and every value that names no other method, are from r²SCAN+rVV10 on a shifted 2×2 k-mesh, at its own lattice constant. The values of HSE06+rVV10, rev-vdW-DF2, RPBE are single points at those structures, and not their own minima or saddles. HSE06's rVV10 has our DFT code's own fitted damping. RPBE has no dispersion. Each value under energies includes the change that r²SCAN+rVV10 gave on a shifted 4×4 k-mesh. The periodic cell is neutral, with one guest, and the sheet free-standing, with no substrate, metal film or field. Energies are static, with no zero-point or thermal terms, and with collinear spin and no spin–orbit coupling.", "search": "The learned potential PET-MAD-S 1.6 proposed the structures: it dropped the atom on up to ten spots of each face (or of one, where they're alike) and put it at 16 random places in the sheet, all within 3.4 Å of the defect's middle. The minima and tops given here were then relaxed in r²SCAN+rVV10, with every atom free and the cell fixed, the tops by a climbing elastic band. The atom was also dropped into the widest channel in r²SCAN+rVV10 itself. The path is the lowest over all those hops, which may be joined through copies by symmetry. Hops that looked far lower than the highest weren't climbed. No path was tried on which the atom stays behind in place of one of the sheet's, so a lower route may exist. The landings and the path were chosen on the coarser k-mesh. In choosing the deepest minimum, one more within 0.15 eV of the lowest was also compared on the finer one.", "lab_check": "The barriers are unchecked, as we found no measured one for a metal's passage through a known opening. Against related measurements, mostly on supported sheets or bulk crystals, r²SCAN+rVV10 missed two of our marks. Taking a top under the free atom's energy plus 0.3 eV as passable, it gave 4 of 5 reported outcomes (3 of them inferred with DFT's help), but not the only one that was blocked, Au at bilayer silica. For K on graphene it gave a binding 46% (0.46 eV) stronger, and a height just over 7% lower, than those on graphite, against marks of 25% and 7%. It met our marks on 6 bond lengths in graphene's holes (1.2% off on average; 4 are EXAFS fits of N-doped carbon powders) and on adatoms' sites and magnetism (5 of 6 right, but not Co's site).", "known_errors": "The search can miss a lower path or minimum. A second one, with other random starts and twice the effort, moved 5 of 58 random cases' barriers by over 0.1 eV: one down by 0.4 eV (53%), and four up by 8 to 14%. Another learned potential led DFT to a barrier over 0.1 eV lower in 2 of 27 (by 4 to 5%), and to such a deeper minimum in 1 of 28 (by 7% of its binding). Cells about twice as large moved 10 barriers by 0.05 eV on average (1.5% of their mean, but 45% of the smallest), and their binding energies by up to 7%, though the cases that depend most on the k-mesh weren't among them. In 4 cases VASP, on the same structures, differed by up to 0.02 eV in the barrier (at most 8%) and up to 0.13 eV in the binding energy (29% of that one).", "definitions": "A minimum counts if the guest has pulled none of the sheet's atoms from its place and lies within 4.2 Å of the defect's axis, or else only where no other was found. A landing is the lowest such one that an atom dropped from that side relaxed into, which can lie within the sheet, or at which the proposed paths stopped at over 0.5 Å from the middle on that side, if the way from there has the same top. A barrier is the path's top over that landing, so it leaves out the energy to get away again afterwards. The binding energy is the free atom's and the empty sheet's, less that of the deepest minimum that counts, which needn't lie on the path. A height is over the sheet's middle plane, as that lies about the atom. The solid metal is tetragonal In.", "empty_sheet": {"cell": "C66", "unstrained_lattice_constant_A": 2.455, "faces_are_alike": true, "widest_straight_channel_radius_to_the_nuclei_A": 2.92, "buckling_A": 0.0, "cell_moment_muB": {"r²SCAN+rVV10": 0.0, "HSE06+rVV10": 0.0, "rev-vdW-DF2": 0.0, "RPBE": 0.0}, "work_function_of_the_upper_face_eV": 4.36, "about": "This is the lowest form that was found from starts near the plain cut. One whose atoms have hopped to other sites could be lower.", "largest_move_as_the_opening_relaxed_A": 0.09}, "free_atom_moment_muB": {"r²SCAN+rVV10": 1.0, "HSE06+rVV10": 1.0, "rev-vdW-DF2": 1.0, "RPBE": 1.0}, "outcome": "From above the atom relaxes as far as it does from below, so no barrier was found on the way in. What holds it back is the depth of its minimum. In r²SCAN+rVV10 the opening holds the atom 4.2 eV more tightly than the perfect sheet does, so getting away costs more than passing.", "energies": {"barrier_from_above_eV": {"r²SCAN+rVV10": 0.0}, "binding_energy_eV": {"r²SCAN+rVV10": 5.09, "HSE06+rVV10": 5.35, "rev-vdW-DF2": 5.44, "RPBE": 4.73}, "deepest_minimum_over_the_solid_metal_eV": {"r²SCAN+rVV10": -2.45}, "deepest_minimum_over_an_adatom_on_the_perfect_sheet_eV": {"r²SCAN+rVV10": -4.15, "HSE06+rVV10": -4.41, "rev-vdW-DF2": -4.5, "RPBE": -4.36}}, "agreement": {"binding_energy": "The 4 functionals span 0.71 eV (14% of r²SCAN+rVV10's value), and agree on the sign."}, "landing_from_above": {"height_A": 0.0, "nearest_neighbours_A": {"C": [2.1]}, "guest_hirshfeld_moment_muB": 0.12, "guest_bader_charge_e": 1.13, "largest_move_of_a_sheet_atom_A": 0.13, "cell_moment_muB": {"r²SCAN+rVV10": 1.0, "HSE06+rVV10": 1.0, "rev-vdW-DF2": 1.0, "RPBE": 1.0}, "work_function_of_the_upper_face_eV": 4.35}, "structures": {"about": "Cartesian positions in Å, from r²SCAN+rVV10, of the guest and of 24 of the sheet's atoms about its way.", "cell": [[14.728, 0.0, 0.0], [-7.364, 12.755, 0.0], [0.0, 0.0, 14.0]], "empty": ["C -1.22 3.55 0.00", "C 0.00 2.92 0.00", "C -1.23 4.97 0.00", "C 2.46 -2.83 0.00", "C 3.69 -3.55 0.00", "C 2.53 -1.46 0.00", "C 2.53 1.46 0.00", "C 3.68 0.71 0.00", "C 1.22 3.55 0.00", "C 2.46 2.83 0.00", "C 1.23 4.97 0.00", "C 3.68 -0.71 0.00", "C 4.92 -1.42 0.00", "C 4.92 1.42 0.00", "C 3.69 3.55 0.00", "C -3.68 0.71 0.00", "C -2.46 -2.83 0.00", "C -1.22 -3.55 0.00", "C -3.68 -0.71 0.00", "C -2.53 -1.46 0.00", "C -2.53 1.46 0.00", "C -2.46 2.83 0.00", "C 0.00 -2.92 0.00", "C 1.22 -3.55 0.00"], "landing_from_above": ["In 0.72 0.41 0.01", "C -1.19 3.50 0.01", "C 0.02 2.80 0.01", "C -1.21 4.94 0.01", "C 2.44 -2.78 0.00", "C 3.67 -3.52 0.00", "C 2.44 -1.38 0.00", "C 2.54 1.47 0.01", "C 3.71 0.75 0.00", "C 1.22 3.52 0.01", "C 2.50 2.84 0.01", "C 1.23 4.94 0.01", "C 3.66 -0.70 0.00", "C 4.89 -1.41 0.00", "C 4.94 1.43 0.00", "C 3.71 3.56 0.00", "C -3.69 0.70 0.00", "C -2.47 -2.84 0.00", "C -1.23 -3.54 -0.01", "C -3.70 -0.72 0.00", "C -2.55 -1.47 0.00", "C -2.53 1.44 0.01", "C -2.44 2.81 0.01", "C -0.02 -2.91 -0.01", "C 1.21 -3.52 -0.01"]}, "run_times": ["relaxation with r²SCAN+rVV10 in our DFT code (2 atoms): 4 s on 8 vCPUs (AMD EPYC).", "starting structures, relaxed by the learned potential PET-MAD-S 1.6 (66 atoms): 50 s on 4 vCPUs (AMD EPYC).", "r²SCAN+rVV10 relaxations in our DFT code, with searches for lower electronic states, 23 runs (66 to 67 atoms): 98 to 517 s each on 16 vCPUs (AMD EPYC, Intel Xeon).", "a search for resting places and paths, by the learned potential PET-MAD-S 1.6 (67 atoms): 129 s on 8 vCPUs (AMD EPYC).", "single points in our DFT code, with searches for lower electronic states, by r²SCAN+rVV10, rev-vdW-DF2, RPBE, 4 runs (1 to 67 atoms): 323 to 1,330 s each on 16 vCPUs (AMD EPYC, Intel Xeon Platinum 8259CL).", "HSE06+rVV10 single point in our DFT code, started from r²SCAN+rVV10's, with searches for lower electronic states, 3 runs (1 to 67 atoms): 25 to 27 s each on one H200.", "r²SCAN+rVV10 relaxation of the solid metal in our DFT code (1 atoms): 24 s on 8 vCPUs (AMD EPYC)."]}